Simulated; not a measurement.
{"formula": "AgCuGeSe3", "space_group": "Cc", "property": "Seebeck coefficient against doping and temperature", "of": {"carriers": "electrons"}, "method": {"name": "Boltzmann equation at a constant relaxation time, on r²SCAN's bands with spin–orbit coupling", "program": "The DFT code and BoltzTraP2 26.3.1", "known_error": "In our tests on six undoped semimetals at 300 K, it had the wrong sign in four, and missed the measured coefficients by 9 to 177 μV/K. In later tests with the DFT code on ScAs and WSi₂, whose bands overlap by over 1 eV, it had the right signs, and missed their small coefficients by up to 7 μV/K. In our tests on 18 doped crystals with gaps under 1 eV in r²SCAN, it missed 76 measured coefficients by 24 μV/K in the median, and nine in ten by under 100."}, "notes": ["BoltzTraP2 interpolated the bands from 377 k-points that symmetry leaves distinct, and misses further points near the edges by about 1 meV.", "The undoped values hang on the gap, and the coefficient above all on the assumption that electrons and holes have the same relaxation time.", "Each mass is that of one parabolic band with as many electrons and the same conductivity or Seebeck coefficient. Those are of the electrons alone, and count the undoped crystal's own among them.", "The values without an axis are for grains of all orientations side by side. In so low a symmetry the axes are the conductivity's principal ones, which are found anew at each doping and temperature.", "While one sign of carrier conducts, the coefficient depends on how the relaxation time changes with energy, and not on its length. The second set of values has scattering in proportion to the density of states, which in doped crystals missed measurements by more, nearly always falling short, and sometimes had the wrong sign.", "Doping only moves the Fermi level in the static crystal's bands, which is crude at 10²¹ per cm³. Phonon drag and polarons are left out, and whether the crystal can be so doped or so heated isn't calculated.", "The remaining notes are on the crystal's structure and ground state.", "r²SCAN puts Cu's and Ag's filled d levels too high, so such a compound's gap is typically 0.6 to 1.1 eV too narrow, and can close."], "caution": "Some of these results are doubtful; see the notes after them.", "values": {"net_doping_per_cm3": [1e+18, 1e+19, 1e+20, 1e+21], "seebeck_coefficient_microvolt_per_K": {"300 K": [-93, -78, -62, null], "600 K": [-55, -94, -115, null], "900 K": [-57, -75, -140, null]}, "seebeck_coefficient_with_scattering_by_density_of_states_microvolt_per_K": {"300 K": [-114, -28, 54, null], "600 K": [-71, -50, 40, null], "900 K": [-48, -42, 9, null]}, "seebeck_coefficient_by_axis_microvolt_per_K": {"best conducting": {"300 K": [-54, -73, -79, null], "600 K": [-11, -72, -140, null], "900 K": [-40, -65, -163, null]}, "second": {"300 K": [-130, -81, -47, null], "600 K": [-107, -121, -95, null], "900 K": [-85, -93, -121, null]}, "third": {"300 K": [-145, -85, -46, null], "600 K": [-91, -107, -83, null], "900 K": [-65, -77, -107, null]}}, "conductivity_over_relaxation_time_1e18_per_ohm_m_s": {"300 K": [0.49, 1.7, 8.0, null], "600 K": [1.8, 2.1, 7.3, null], "900 K": [3.8, 3.9, 6.8, null]}, "conductivity_over_relaxation_time_by_axis_1e18_per_ohm_m_s": {"best conducting": {"300 K": [0.77, 2.3, 12, null], "600 K": [2.7, 3.1, 11, null], "900 K": [5.9, 6.1, 11, null]}, "second": {"300 K": [0.36, 1.4, 6.4, null], "600 K": [1.3, 1.7, 5.6, null], "900 K": [2.8, 3.0, 5.2, null]}, "third": {"300 K": [0.34, 1.4, 6.0, null], "600 K": [1.3, 1.7, 5.1, null], "900 K": [2.5, 2.6, 4.4, null]}}, "undoped_seebeck_coefficient_microvolt_per_K": {"300 K": -62, "600 K": -48, "900 K": -55}, "undoped_seebeck_coefficient_with_scattering_by_density_of_states_microvolt_per_K": {"300 K": -132, "600 K": -73, "900 K": -49}, "undoped_seebeck_coefficient_by_axis_microvolt_per_K": {"best conducting": {"300 K": -9, "600 K": -3, "900 K": -38}, "second": {"300 K": -114, "600 K": -104, "900 K": -83}, "third": {"300 K": -137, "600 K": -88, "900 K": -64}}, "undoped_conductivity_over_relaxation_time_1e18_per_ohm_m_s": {"300 K": 0.42, "600 K": 1.7, "900 K": 3.7}, "undoped_conductivity_over_relaxation_time_by_axis_1e18_per_ohm_m_s": {"best conducting": {"300 K": 0.69, "600 K": 2.6, "900 K": 5.9}, "second": {"300 K": 0.3, "600 K": 1.3, "900 K": 2.8}, "third": {"300 K": 0.27, "600 K": 1.3, "900 K": 2.5}}, "undoped_carriers_of_each_sign_per_cm3": {"300 K": 1.6e+18, "600 K": 1e+19, "900 K": 3.5e+19}, "fermi_level_above_the_conduction_band_bottom_eV": {"300 K": [0.03, 0.11, 0.31, null], "600 K": [0.08, 0.11, 0.27, null], "900 K": [0.11, 0.13, 0.23, null]}, "conductivity_mass_in_electron_masses": {"300 K": [0.14, 0.17, 0.35, null], "600 K": [0.21, 0.22, 0.39, null], "900 K": [0.35, 0.36, 0.46, null]}, "seebeck_mass_in_electron_masses": {"300 K": [0.12, 0.13, 0.45, null], "600 K": [0.17, 0.19, 0.46, null], "900 K": [0.35, 0.36, 0.52, null]}, "highest_power_factor_over_relaxation_time_1e10_W_per_m_K2_s": {"300 K": 5.6, "600 K": 15, "900 K": 23}, "doping_at_that_power_factor_per_cm3": {"300 K": 3e+20, "600 K": 3e+20, "900 K": 4e+20}, "seebeck_coefficient_at_that_power_factor_microvolt_per_K": {"300 K": -56, "600 K": -93, "900 K": -114}, "with_a_coefficient_of_at_least_100_microvolt_per_K": {"highest_power_factor_over_relaxation_time_1e10_W_per_m_K2_s": {"300 K": 1.1, "600 K": 14}, "doping_at_that_power_factor_per_cm3": {"300 K": 5e+18, "600 K": 3e+20}, "seebeck_coefficient_at_that_power_factor_microvolt_per_K": {"300 K": -101, "600 K": -101}}, "gap_of_these_bands_eV": 0.06}, "structure": {"cell": {"a": 7.029, "b": 12.172, "c": 7.079, "beta": 111.36}, "sites": [["Ag", "4a", 0, 0.2505, 0], ["Cu", "4a", -0.0023, 0.0849, 0.4864], ["Ge", "4a", 0.0222, 0.417, 0.5151], ["Se", "4a", 0.3703, 0.0724, 0.6349], ["Se", "4a", 0.3823, 0.4305, 0.6252], ["Se", "4a", 0.4028, 0.2474, 0.103]], "relaxed_in": "r²SCAN", "starting_structure": "a calculated one from the Materials Project"}, "ground_state": {"method": "r²SCAN", "program": "dft", "energy_above_hull_meV_per_atom": 20, "magnetic_order": "none"}, "notes_on_the_results": {"notes": ["The undoped crystal's own electrons and holes change the coefficient by 10 μV/K or more up to 10¹⁸ per cm³ at 300 K, up to 10¹⁹ at 600 K and up to 10²⁰ at 900 K, and the second set's often at heavier doping and lower temperature too. Those values hang on the gap, and on giving electrons and holes the same relaxation time. r²SCAN usually makes a gap too narrow. HSE06 gives these bands a gap of 0.41 eV.", "The bands have a gap of 0.06 eV, against a gap of 0.09 eV without spin–orbit coupling. A narrow gap or an overlap can change much with the method, and these results with it.", "Within 0.3 eV of their bottom, the conduction bands have minima at Γ (one valley) and at the zone-boundary point k = (0, 1, 0) (one valley, 0.28 eV higher). Here k is in the reciprocal axes of the conventional cell. Valleys with a barrier of under 15 meV between them count as one.", "A null Seebeck coefficient at one doping is where the Fermi level would lie over 0.5 eV beyond the gap, which wasn't calculated.", "The highest power factor is sought among the dopings of 10¹⁷ to 10²¹ per cm³ that give the coefficient the carriers' own sign, and leave the Fermi level within 0.5 eV of the gap. At 300 and 600 K its coefficient is under 100 μV/K in size, so the carriers' own conduction of heat would leave a poor thermoelectric."]}, "run_times": {"this_property": ["r²SCAN+SOC single point with band energies, 4 runs (12 atoms, 4×4×4 k-mesh): from 51 s (bands at 38 k-points) to 1.9 min (bands at 170 k-points) on 16 vCPUs (AMD EPYC), summing to 5.3 min.", "BoltzTraP2, band interpolation and Boltzmann transport (12 atoms, 16 bands, 377 irreducible k-points): 18 s on 4 vCPUs (Intel Xeon).", "BoltzTraP2, band interpolation and search for valleys (12 atoms, 16 bands, 377 irreducible k-points): 14 s on 4 vCPUs (Intel Xeon).", "Together these used 88 vCPU-minutes."]}}